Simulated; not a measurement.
{"formula": "InGa4Sb5", "space_group": "R3m", "property": "vacancy", "of": {"defect": "In vacancy", "charge": 0}, "method": {"name": "r²SCAN+rVV10 supercell, relaxed in a fixed cell", "program": "dft", "known_error": "In 25 pure metals the vacancy's energy was 0.3 eV from the measured one on average and up to 1.1 eV off, and five vacancies other than O's in compounds with a gap were 0.2 to 1.1 eV too low; no alloy or metallic compound was checked, and of magnetic compounds only two oxides, whose O vacancies were 0.3 and 0.9 eV too high."}, "notes": ["It is in a supercell of 70 atoms that repeats every 11.6 Å.", "In the compound the chemical potential of In is at most its element's, and wherever it is lower, the vacancy costs less by as much.", "This functional tends to spread holes that may really be localised, with a distortion and a deep level, and no starting structure was made to localise a single one.", "Only the neutral defect was calculated, though in a crystal with a gap a charged one may cost less.", "The values leave out spin–orbit coupling.", "The remaining notes are on the crystal's structure and ground state.", "With spin–orbit coupling a gap in r²SCAN+rVV10 is usually too narrow, so it needn't be nearer the real one than the gap without."], "caution": "Some of these results are doubtful; see the notes after them.", "values": {"formation_energy_with_its_atom_put_in_its_element_eV": 1.23, "the_same_with_no_atom_moved_eV": 2.81, "element_as": "fcc In (space group Fm-3m)", "change_of_net_moment_muB": null}, "structure": {"cell": {"a": 4.373, "c": 53.734}, "sites": [["In", "3a", 0, 0, 0], ["Ga", "3a", 0, 0, 0.1988], ["Ga", "3a", 0, 0, 0.4017], ["Ga", "3a", 0, 0, 0.5973], ["Ga", "3a", 0, 0, 0.8002], ["Sb", "3a", 0, 0, 0.0523], ["Sb", "3a", 0, 0, 0.248], ["Sb", "3a", 0, 0, 0.4509], ["Sb", "3a", 0, 0, 0.6463], ["Sb", "3a", 0, 0, 0.8495]], "relaxed_in": "r²SCAN+rVV10", "starting_structure": "a calculated one from the Materials Project"}, "ground_state": {"method": "r²SCAN+rVV10", "program": "dft", "energy_above_hull_meV_per_atom": 15, "magnetic_order": "none"}, "notes_on_the_results": {"notes": ["Relaxing moves the nearest atoms: 4 Sb by 0.34 to 0.57 Å inwards. The distances that shorten by 0.4 Å or more, to under 3.6 Å, are 2 Sb–Sb from 4.37 to 3.37 Å and 1 Sb–Sb from 4.37 to 3.47 Å.", "It has no moment in this cell, where both spins share an odd number of electrons equally, though a lone vacancy would have at least one unpaired. The crystal's gap in r²SCAN+rVV10 is 0.13 eV, and the vacancy leaves 3.0 holes in the valence band or near it. Electrons or holes crowd the band of so small a cell, and an estimate of that, 0.35 eV, has been taken off the energy. Even so, the vacancy's energy can lie 0.5 eV from a lone one's.", "A learned potential (PET-OMat) gave DFT its first guess, and found no other low minimum by pushing the atoms around this vacancy. From the undistorted crystal, DFT reached the same energy. Four further starting structures for DFT had a new bond between two of the vacancy's anions, or one anion moved into the empty site. Those gave no clearly lower form. Also relaxed: the same site from a starting structure with an anion in the empty site, 0.69 eV higher (its largest move is Sb's 2.41 Å and its shortest new contact is Ga–In at 2.83 Å); the same site from a starting structure with an anion in the empty site, 1.74 eV higher (its largest move is Sb's 2.54 Å and its shortest new contact is Ga–Ga at 2.55 Å).", "The remaining notes are on the crystal's structure and ground state.", "In r²SCAN+rVV10, a gap as narrow as this crystal's is often half the real one, or less."]}, "run_times": {"this_property": ["The learned potential PET-OMat, relaxations of a supercell with a vacancy (69 atoms, 1 defect position): 60 s on 16 vCPUs (AMD EPYC).", "r²SCAN+rVV10 relaxation in a fixed cell, 7 runs (8 k-points): from 74 s (69 atoms, 5 steps) to 8.8 min (69 atoms, 17 steps) on 16 vCPUs (Intel Xeon), summing to 23 min.", "r²SCAN+rVV10 single point, 14 runs (69 atoms): from 65 s to 5.4 min (both of those: 8 k-points, spin-polarised) on 16 vCPUs, summing to 34 min.", "r²SCAN+rVV10 single point, 2 runs (10 atoms): 35 s (56 k-points) and 89 s (168 k-points) on 4 vCPUs (Intel Xeon).", "Together these used 16 vCPU-hours.", "Its runs, timed or not, include those on the perfect crystal, but not any shared ones behind its element's energy."]}}